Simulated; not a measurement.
{"material": "amorphous Si₈₁La₁₉ oxynitride with 16% N", "family": "silicate glasses and oxynitrides", "design": {"base": "Si", "second": "La", "second_percent": 19, "third": null, "third_percent": 0, "fourth": null, "fourth_percent": 0, "nitrogen": 16}, "nominal_atomic_percent": {"La": 6.87, "N": 10.21, "O": 53.61, "Si": 29.31}, "method": "One cell of this glass, which learned potentials quenched from the melt and DFT then relaxed. One cell's values scatter about the glass's. Springs kept the hot anions from pairing. So fast a quench leaves more disorder than a real glass has, and the composition may really crystallise or unmix. VASP then calculated the cells in r²SCAN+rVV10 at one k-point, without spin. A cell counts as relaxed if no force is over 0.15 eV/Å. A learned potential proposes how the ions follow a strain or a field, and directions in which it slides are pinned. That can leave one cell's modulus a fifth too high. The moduli are Voigt's averages, an upper bound. Neighbours are counted within 1.32 times the cation's usual distance to its three nearest anions, and their means are over the cations. The mean bond length averages each kind of bond's median. The formation energy is from the elements' crystals and molecules, whose runs had their own cutoff and k-meshes, with no correction. ε∞ and the Born charges are plain r²SCAN's. The spectrum is VASP's r²SCAN+U, with a U of 3 eV on La's 4f shell, in Dudarev's form. It is of independent electrons on a 2×2×2 mesh, with the empty bands raised by HSE06's shift from r²SCAN+U's levels. Tauc's line is fitted where α is 30,000 to 200,000 per cm, and no gap is given where it ends well below the cells' lowest transitions. The index is at 633 nm, from ε∞ in a finite field, with that spectrum's dispersion.", "check_against_measurements": {"summary": "Against measurements on dense films and bulk glasses of oxides and oxynitrides, this method's mean error, and its root-mean-square error in a change, were: density 1% low and 5% (45 cases); Young's modulus 18% low and 21% (29 cases); index 1% high and 3% (34 cases); dielectric constant κ 3% low and 37% (76 cases); Tauc gap 13% low and 23% (31 cases, and 1 with no value). Over amorphous materials of all sorts, they were 1% high and 2% for 50 bond lengths, and 1% high and 13% for 53 coordination numbers. No formation energy or thermal conductivity was compared. Those cases had no U on La, so the Tauc gap and the index with it haven't been compared with measurements.", "properties": {"density": {"bar": "met", "least_change_taken_as_resolved": "12%"}, "Young's modulus": {"bar": "missed, with an error in a change of 21% (23% among films), against a bar of 11% and 64% for predicting no change", "least_change_taken_as_resolved": "26%"}, "refractive index": {"bar": "missed, with an error in a change of 4.1% among films, against a bar of 3.5% and 19% for predicting no change", "least_change_taken_as_resolved": "7%"}, "dielectric constant κ": {"bar": "missed, with an error in a change of 37% (45% among films), against a bar of 15% and 90% for predicting no change", "least_change_taken_as_resolved": "57%"}, "Tauc gap": {"bar": "missed, with an error in a change of 23%, against a bar of 9% and 39% for predicting no change", "least_change_taken_as_resolved": "26%"}, "mean bond length": {"bar": "missed, with an error in a change of 2.7% among films, against a bar of 2% and 22% for predicting no change", "least_change_taken_as_resolved": "4%"}, "mean coordination number": {"bar": "missed, with an error in a change of 13% (15% among films), against a bar of 10% and 69% for predicting no change", "least_change_taken_as_resolved": "17%"}}}, "atoms_in_the_cell": {"La": 6, "N": 10, "O": 54, "Si": 30}, "density_g_per_cm3": 3.223, "youngs_modulus_gpa": 78.74, "mean_coordination": 4.417, "mean_bond_length_angstrom": 1.866, "formation_energy_ev_per_atom": -2.774, "static_dielectric_constant": 7.574, "refractive_index": 1.672, "tauc_gap_ev": 5.297, "bulk_modulus_gpa": 46.081, "shear_modulus_gpa": 32.397, "electronic_dielectric_constant": 2.744, "hse06_gap_between_levels_at_gamma_ev": 3.911, "failures": [], "structure_from_the_learned_potential": {"cubic_cell_side_angstrom": 11.124, "positions_angstrom": {"La": [[0.87, 7.512, 7.733], [8.083, 6.844, 8.25], [0.698, 4.371, 10.332], [5.528, 10.303, 0.948], [3.365, 0.407, 8.299], [2.464, 8.558, 2.955]], "N": [[7.164, 5.306, 4.023], [10.542, 10.588, 6.12], [8.58, 10.726, 8.204], [1.267, 3.502, 4.708], [6.608, 0.092, 10.076], [2.688, 3.858, 0.443], [7.221, 1.191, 5.601], [5.501, 1.419, 3.317], [6.386, 5.758, 11.096], [5.302, 3.761, 1.486]], "O": [[1.684, 9.83, 0.424], [9.924, 3.878, 3.415], [8.628, 7.193, 10.698], [10.581, 1.395, 8.1], [4.57, 0.263, 5.601], [5.862, 10.696, 7.578], [9.74, 8.381, 7.493], [8.279, 6.685, 1.948], [5.49, 6.53, 5.838], [1.403, 1.209, 6.322], [8.03, 4.014, 1.281], [4.032, 1.466, 1.038], [0.019, 5.933, 6.285], [8.84, 1.544, 10.133], [5.561, 3.926, 5.735], [8.032, 9.486, 5.842], [10.635, 10.947, 1.382], [10.74, 10.729, 9.937], [10.224, 2.254, 5.63], [10.057, 2.464, 1.266], [9.659, 9.567, 3.794], [8.155, 2.051, 3.135], [4.011, 10.331, 3.045], [10.918, 5.83, 0.641], [2.583, 1.843, 9.81], [10.61, 6.515, 9.36], [4.425, 6.664, 9.694], [9.576, 6.705, 4.162], [1.064, 6.112, 3.816], [6.686, 1.459, 1.032], [3.407, 7.962, 4.855], [3.107, 4.553, 3.012], [3.077, 5.408, 5.407], [1.14, 10.159, 3.782], [0.348, 8.206, 5.175], [6.882, 8.681, 8.888], [6.752, 3.11, 10.304], [4.42, 4.529, 8.099], [3.423, 6.964, 7.343], [5.296, 1.985, 7.513], [2.083, 5.584, 8.997], [7.386, 8.095, 3.782], [4.052, 6.153, 1.28], [7.525, 5.323, 6.828], [6.176, 8.002, 0.669], [2.908, 1.469, 4.115], [0.043, 1.541, 3.363], [1.38, 1.583, 0.991], [10.705, 8.479, 0.242], [2.242, 9.11, 9.049], [7.323, 10.666, 3.422], [3.238, 2.836, 6.474], [3.758, 8.336, 0.336], [3.933, 10.553, 10.304]], "Si": [[2.73, 2.177, 0.267], [4.684, 3.417, 6.948], [10.893, 1.084, 6.524], [5.925, 0.782, 6.468], [7.233, 1.551, 10.552], [0.069, 10.008, 0.191], [4.906, 6.917, 0.105], [6.543, 5.253, 5.536], [4.214, 0.499, 4.006], [8.047, 6.585, 3.57], [9.213, 9.793, 6.919], [10.262, 6.993, 10.886], [9.644, 0.532, 9.14], [10.986, 6.633, 4.871], [7.434, 6.897, 0.633], [7.113, 1.125, 3.97], [3.757, 4.569, 1.532], [11.018, 9.727, 4.662], [10.863, 2.875, 4.274], [2.243, 2.255, 5.352], [3.611, 5.866, 8.563], [6.973, 10.266, 8.739], [8.089, 9.46, 4.211], [6.614, 4.171, 0.45], [3.918, 6.769, 5.772], [2.11, 4.906, 4.221], [8.949, 3.165, 2.29], [2.876, 9.346, 10.501], [5.356, 2.122, 1.799], [11.122, 1.323, 1.768]]}}, "structure_relaxed_by_dft": {"cubic_cell_side_angstrom": 11.135, "positions_angstrom": {"La": [[0.879, 7.492, 7.723], [8.099, 6.851, 8.223], [0.723, 4.384, 10.382], [5.52, 10.323, 0.944], [3.401, 0.43, 8.298], [2.478, 8.589, 2.987]], "N": [[7.191, 5.289, 4.005], [10.552, 10.601, 6.121], [8.587, 10.733, 8.212], [1.271, 3.513, 4.724], [6.621, 0.07, 10.109], [2.705, 3.848, 0.461], [7.246, 1.194, 5.602], [5.515, 1.416, 3.322], [6.377, 5.759, 11.121], [5.308, 3.763, 1.504]], "O": [[1.673, 9.825, 0.426], [9.938, 3.892, 3.424], [8.618, 7.179, 10.688], [10.591, 1.384, 8.108], [4.588, 0.28, 5.619], [5.877, 10.726, 7.6], [9.754, 8.384, 7.484], [8.289, 6.714, 1.939], [5.498, 6.519, 5.797], [1.408, 1.211, 6.33], [8.042, 4.022, 1.282], [4.041, 1.457, 1.046], [0.018, 5.928, 6.265], [8.845, 1.531, 10.151], [5.554, 3.924, 5.717], [8.038, 9.493, 5.847], [10.635, 10.962, 1.394], [10.756, 10.746, 9.951], [10.239, 2.26, 5.643], [10.074, 2.478, 1.274], [9.66, 9.567, 3.796], [8.17, 2.05, 3.129], [4.022, 10.347, 3.073], [10.903, 5.854, 0.65], [2.596, 1.835, 9.825], [10.619, 6.535, 9.369], [4.43, 6.673, 9.712], [9.58, 6.72, 4.156], [1.057, 6.115, 3.801], [6.692, 1.458, 1.035], [3.412, 7.986, 4.883], [3.119, 4.559, 3.032], [3.059, 5.431, 5.423], [1.133, 10.184, 3.787], [0.345, 8.213, 5.164], [6.886, 8.676, 8.878], [6.755, 3.105, 10.323], [4.441, 4.544, 8.101], [3.459, 6.982, 7.355], [5.325, 2.003, 7.521], [2.093, 5.593, 8.991], [7.381, 8.095, 3.787], [4.038, 6.161, 1.28], [7.524, 5.314, 6.814], [6.177, 8.013, 0.666], [2.921, 1.482, 4.13], [0.047, 1.552, 3.372], [1.382, 1.569, 0.984], [10.664, 8.505, 0.245], [2.211, 9.077, 9.068], [7.331, 10.675, 3.423], [3.248, 2.835, 6.496], [3.76, 8.348, 0.335], [3.915, 10.562, 10.3]], "Si": [[2.739, 2.169, 0.274], [4.699, 3.426, 6.952], [10.906, 1.084, 6.533], [5.955, 0.793, 6.478], [7.239, 1.543, 10.571], [0.057, 10.024, 0.2], [4.901, 6.933, 0.113], [6.552, 5.239, 5.512], [4.228, 0.514, 4.022], [8.052, 6.589, 3.561], [9.223, 9.803, 6.924], [10.253, 7.012, 10.891], [9.651, 0.526, 9.149], [10.995, 6.643, 4.855], [7.43, 6.898, 0.627], [7.131, 1.126, 3.972], [3.766, 4.573, 1.547], [11.022, 9.74, 4.665], [10.876, 2.886, 4.286], [2.247, 2.265, 5.369], [3.626, 5.879, 8.573], [6.983, 10.266, 8.756], [8.088, 9.463, 4.214], [6.617, 4.172, 0.462], [3.928, 6.779, 5.779], [2.107, 4.917, 4.227], [8.96, 3.179, 2.3], [2.864, 9.349, 10.506], [5.365, 2.122, 1.809], [11.135, 1.328, 1.774]]}}, "run_times": ["melt and quench on the learned potential PET-MAD-S 1.6 (with VASP's single points, to correct its pressure), 6 runs (97 to 102 atoms): 3,590 to 5,807 s each on 4 vCPUs (Intel Xeon).", "r²SCAN+rVV10 relaxation in VASP, 6 runs (97 to 102 atoms): 277 to 2,069 s each on 16 vCPUs (AMD EPYC, Intel Xeon).", "r²SCAN response to a field in VASP, 4 runs (97 to 102 atoms): 1,862 to 2,628 s each on 16 vCPUs (AMD EPYC, Intel Xeon).", "r²SCAN+rVV10 force constants in VASP, 4 runs (97 to 102 atoms): 566 to 1,679 s each on 16 vCPUs (AMD EPYC, Intel Xeon).", "r²SCAN+rVV10 elastic constants in VASP, 6 runs (97 to 102 atoms): 748 to 1,309 s each on 16 vCPUs (AMD EPYC, Intel Xeon).", "HSE06 levels in VASP, 4 runs (97 to 102 atoms): 173 to 858 s each on 16 vCPUs (AMD EPYC).", "r²SCAN response to a field in VASP (again, by damped steps, as the Born charges had missed their sum rule), 2 runs (97 to 100 atoms): 2,984 to 4,920 s each on 16 vCPUs (AMD EPYC).", "r²SCAN+U levels in VASP, 4 runs (97 to 102 atoms): 159 to 237 s each on 4 vCPUs (AMD EPYC).", "r²SCAN+U optical spectrum in VASP, 4 runs (97 to 102 atoms): 577 to 1,267 s each on 16 vCPUs (AMD EPYC)."]}